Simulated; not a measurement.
{"formula": "Sc2Cu4Zn3", "space_group": "C2/m", "property": "plasma frequency and Fermi velocity", "method": {"name": "r²SCAN", "program": "The DFT code and BoltzTraP2 26.3.1", "known_error": "In our tests on 28 metals, its plasma frequencies missed the measured ones by 13% in the median and were mostly too high, most of all in the magnets Fe and FeSn, at 1.7 and 2.6 times the measured."}, "notes": ["BoltzTraP2 interpolated the bands from 1166 irreducible k-points. The sums over the Fermi surface are at 300 K, without spin–orbit coupling. The plasma frequency is Drude's, unscreened. All electrons are taken to have one mean free path λ, which isn't calculated. Correlations that make electrons heavier are left out."], "values": {"plasma_frequency_eV": 4.47, "rms_fermi_velocity_1e5_m_per_s": 4.87, "resistivity_times_mean_free_path_1e-16_ohm_m2": 12.8, "lowest_plasma_frequency_eV": 4.02, "highest_plasma_frequency_eV": 4.79, "resistivity_times_mean_free_path_along_best_axis_1e-16_ohm_m2": 11.3, "resistivity_times_mean_free_path_along_worst_axis_1e-16_ohm_m2": 16.2}, "structure": {"cell": {"a": 7.469, "b": 4.356, "c": 8.034, "beta": 85.97}, "sites": [["Sc", "4i", 0.3497, 0, 0.7743], ["Cu", "4i", -0.0268, 0, 0.3542], ["Cu", "4i", 0.3233, 0, 0.0996], ["Zn", "2a", 0, 0, 0], ["Zn", "4i", 0.3058, 0, 0.4181]], "relaxed_in": "r²SCAN", "starting_structure": "a calculated one from the Alexandria database"}, "ground_state": {"method": "r²SCAN", "program": "dft", "energy_above_hull_meV_per_atom": 52, "magnetic_order": "none"}, "notes_on_the_results": {"notes": ["The plasma frequency is 4.79 eV at 15° from [101], 4.56 along b and 4.02 at 10° from [10−1], with a root mean square of 4.47. On their own k-mesh, these sums have 0.47 states per eV and atom at the Fermi level.", "The resistivity times λ is 11.3 × 10⁻¹⁶ Ω m² at 15° from [101], 12.0 along b and 16.2 at 11° from [10−1], with a harmonic mean of 12.8."]}, "run_times": {"this_property": ["r²SCAN single point with band energies, 5 runs (9 atoms, 324 k-points): from 11 s (bands at 152 k-points) to 22 s (bands at 1,166 k-points) on 16 vCPUs (AMD EPYC), summing to 74 s.", "BoltzTraP2, band interpolation and Boltzmann transport, 3 runs (9 atoms, 6 bands): from 6 s (152 irreducible k-points) to 12 s (1,166 irreducible k-points) on 4 vCPUs (AMD EPYC), summing to 25 s.", "Together these used 21 vCPU-minutes."]}}